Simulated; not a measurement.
{"formula": "Sr2Pd5In3", "space_group": "Ibam", "property": "plasma frequency and Fermi velocity", "method": {"name": "r²SCAN", "program": "The DFT code and BoltzTraP2 26.3.1", "known_error": "In our tests on 28 metals, its plasma frequencies missed the measured ones by 13% in the median and were mostly too high, most of all in the magnets Fe and FeSn, at 1.7 and 2.6 times the measured."}, "notes": ["BoltzTraP2 interpolated the bands from 4017 irreducible k-points. The sums over the Fermi surface are at 300 K, without spin–orbit coupling. The plasma frequency is Drude's, unscreened. All electrons are taken to have one mean free path λ, which isn't calculated. Correlations that make electrons heavier are left out."], "values": {"plasma_frequency_eV": 2.95, "rms_fermi_velocity_1e5_m_per_s": 4.18, "resistivity_times_mean_free_path_1e-16_ohm_m2": 26.3, "lowest_plasma_frequency_eV": 2.63, "highest_plasma_frequency_eV": 3.41, "resistivity_times_mean_free_path_along_best_axis_1e-16_ohm_m2": 22.3, "resistivity_times_mean_free_path_along_worst_axis_1e-16_ohm_m2": 29.7}, "structure": {"cell": {"a": 10.999, "b": 13.133, "c": 6.188}, "sites": [["Sr", "8j", 0.2354, 0.1275, 0], ["Pd", "4a", 0, 0, 0.25], ["Pd", "8g", 0, 0.2877, 0.25], ["Pd", "8j", 0.1635, 0.3909, 0], ["In", "4b", 0.5, 0, 0.25], ["In", "8j", 0.0979, 0.8573, 0]], "relaxed_in": "r²SCAN", "starting_structure": "a calculated one from the Alexandria database"}, "ground_state": {"method": "r²SCAN", "program": "dft", "energy_above_hull_meV_per_atom": 82, "magnetic_order": "none"}, "notes_on_the_results": {"notes": ["The plasma frequency is 3.41 eV along b, 2.73 along a and 2.63 along c, with a root mean square of 2.95. On their own k-mesh, these sums have 0.43 states per eV and atom at the Fermi level.", "The resistivity times λ is 22.3 × 10⁻¹⁶ Ω m² along b, 28.2 along c and 29.7 along a, with a harmonic mean of 26.3."]}, "run_times": {"this_property": ["r²SCAN single point with band energies, 17 runs (20 atoms, 135 k-points): from 25 s (bands at 38 k-points) to 3.0 min (bands at 578 k-points) on 16 vCPUs (Intel Xeon), summing to 39 min.", "BoltzTraP2, band interpolation and Boltzmann transport, 5 runs (20 atoms, 7 bands): from 3 s (38 irreducible k-points) to 11 s (1,362 irreducible k-points) on 4 vCPUs (Intel Xeon), summing to 26 s.", "BoltzTraP2, band interpolation and Boltzmann transport (20 atoms, 7 bands, 4,017 irreducible k-points): 47 s on 32 vCPUs (Intel Xeon).", "Together these used 11 vCPU-hours."]}}